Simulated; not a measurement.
{"formula": "Cd2Sn2SbP3", "space_group": "C2", "property": "point defect", "of": {"defect": "C on P's site", "site": ["P", "2b", 0, 0.7672, 0.5]}, "method": {"name": "DD-RSH-CAM supercell at one k-point, with the atoms held where r²SCAN+rVV10 left them after a search in PBEsol, and corrected for its size", "program": "VASP 6.6.1, with our DFT code for the band gap and the permittivities, and pydefect 0.10.1 for the correction", "known_error": "Four deep acceptors' levels were 0.4 to 1.2 eV deeper than measured."}, "notes": ["Those differ slightly, which adds to the error of any difference between the runs, and can by itself fail a check.", "Only the nearest neighbours are listed, so longer bonds may be left out.", "A shallow level's depth isn't the hybrid's own, since the model takes its mass and permittivity from the study in r²SCAN."], "caution": "Some of these results are doubtful; see the notes after them.", "structure": {"cell": {"a": 13.273, "b": 6.029, "c": 6.097, "beta": 116.65}, "sites": [["Cd", "4c", 0.1358, 0, 0.8632], ["Sn", "4c", 0.1286, 0.5332, 0.3909], ["Sb", "2a", 0, 0.2603, 0], ["P", "2b", 0, 0.7672, 0.5], ["P", "4c", 0.2505, 0.2739, 0.7393]], "relaxed_in": "r²SCAN+rVV10", "starting_structure": "a calculated one from the Open Quantum Materials Database"}, "values": {"host_band_gap_eV": 0.79, "stable_charges": [0, -1], "transition_levels": [{"charges": "0/-1", "above_valence_band_eV": 0.03, "below_conduction_band_eV": 0.76, "kind": "shallow acceptor"}]}, "ground_state": {"method": "r²SCAN+rVV10", "program": "our DFT code", "energy_above_hull_meV_per_atom": 25, "magnetic_order": "none"}, "notes_on_the_results": {"notes": ["Charges from +1 to −1 were calculated, in a supercell of 48 atoms whose images lie 11.3 Å apart. There, at one mean-value k-point, away from Γ, VASP relaxed twelve defect structures with PBEsol, and then, with r²SCAN+rVV10, the best at each charge that the defect held. A relaxation stops, often at its first step in the second functional, once it is predicted to gain under 4 meV more in the first or 8 meV in the second, and that gain is counted. One that runs out of steps may have up to 50 meV left. The size correction (after Kumagai and Oba) uses a static permittivity of 13.3 to 14.7 by axis, from our DFT code's perturbation theory with r²SCAN. That functional gives this crystal a direct gap of only 0.48 eV, so the permittivity is a rough one, from a coarse k-mesh that avoids the points of high symmetry. Of two sites it is on the one that is lowest at a charge of −1, by 0.19 eV in PBEsol. Its other charges were started only there, and on another site its levels may differ.", "VASP then ran DD-RSH-CAM on two of the defect's structures and on the perfect cell, with the atoms held. Those are the states that were stable in r²SCAN or might become so, and the hybrid hasn't tested any other charge. The valence-band top is the perfect cell's highest level, moved by r²SCAN's step from its k-point to the true top, and the gap of 0.8 eV is DD-RSH-CAM's by our DFT code. These values leave out spin–orbit coupling, which narrows the ground state's gap by 0.05 eV. DD-RSH-CAM's share of exact exchange falls from 100% at short range to 8% at long range, which is the inverse of the crystal's electronic permittivity, and is half way between at 0.4 Å.", "As the Fermi level rises through the gap, the defect's charge goes from 0 to −1. (0/−1) is shallow: no deeper state of its hole was found, and a hydrogen-like model with a calculated band mass of 0.38 free-electron masses binds it by roughly 0.026 eV. No positive state was found to be stable in the gap.", "Counting from the valence-band top, the study from r²SCAN+rVV10's energies, in HSE06's gap of 0.8 eV, has (0/−1) shallow, about 0.026 eV from the valence-band top by a hydrogen-like model.", "At a charge of −1, it has 2 Sn at 2.15 Å and 2 Cd at 2.25 Å, where P had 2 Sn at 2.52 Å and 2 Cd at 2.56 Å.", "In DD-RSH-CAM some of the charge is in a band at a charge of 0, so that state is left out.", "These further numbers aren't settled. A state at a charge of 0 isn't counted, since some of the charge is in a band. If it is counted, then by DD-RSH-CAM's own states, at 0 and −1, (0/−1) lies 0.05 eV above the valence-band top. The energy of so spread a hole depends on the cell. At its one k-point, the perfect crystal's highest filled level lies 0.19 eV below the valence-band top, and the hole gains up to 0.14 eV by exchange with itself.", "The remaining notes are on the crystal's structure and ground state.", "In r²SCAN+rVV10, a gap as narrow as this crystal's is often half the real one, or less."]}, "run_times": {"this_property": ["Our DFT code, r²SCAN DFPT permittivity and Born charges with their ground state (8 atoms, 200 k-points, further k-points of its own for the field's response): 3.2 min on 16 vCPUs (AMD EPYC).", "Our DFT code, RPA@r²SCAN dielectric matrix at one q-point with its ground state (8 atoms, 4 k-points, 910 empty bands, 150 eV screening cutoff): 14 s on 16 vCPUs (AMD EPYC).", "Our DFT code, DD-RSH-CAM single point (8 atoms, 75 k-points): 59 s on 16 vCPUs (AMD EPYC).", "Our DFT code, DD-RSH-CAM's screened stand-in single point with band energies (8 atoms, 75 k-points, bands at 1 k-point): 69 s on 16 vCPUs (AMD EPYC).", "Our DFT code, r²SCAN single point, 2 runs (8 atoms): 21 s (50 k-points) and 29 s (200 k-points) on 4 vCPUs.", "Our DFT code, r²SCAN single point with band energies, 2 runs (8 atoms, 120 k-points): 11 s (bands at 5 k-points) and 71 s (bands at 180 k-points) on 4 vCPUs.", "Our DFT code, HSE06 single point with band energies (8 atoms, 75 k-points, bands at 1 k-point): 83 s on 16 vCPUs (AMD EPYC).", "Our DFT code, r²SCAN single point with band energies (8 atoms, 5×5×5 k-mesh, bands at 4 k-points): 10 s on 4 vCPUs (AMD EPYC 9R45).", "Our DFT code, r²SCAN DFPT permittivity and Born charges with their ground state (8 atoms, 48 k-points): 8.2 min on 4 vCPUs (Intel Xeon Platinum 8488C).", "Our DFT code, r²SCAN DFPT Γ-point phonons with their ground state (8 atoms, 48 k-points): 40 min on 4 vCPUs (Intel Xeon 6975P-C).", "pydefect, finite-size charge corrections, 13 runs: 2 to 3 s each on 4 vCPUs (AMD EPYC), summing to 29 s.", "Its runs, timed or not, include those on the perfect crystal, and the semilocal search for the defect's structures."]}}